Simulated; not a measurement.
{"formula": "SrCu2O2", "space_group": "I4_1/amd", "property": "band gap under pressure", "method": {"name": "r²SCAN, from cells of slightly less and more volume with the shape and atoms relaxed, at 0 K", "program": "dft", "known_error": "In our tests of r²SCAN on nine mostly stiff crystals without moments, the gap's dE/d ln V was on average 1.0 eV from the measured one and its dE/dP 7 meV per GPa, though a soft crystal's error per GPa can be many times that."}, "notes": ["The remaining notes are on the crystal's structure and ground state.", "r²SCAN binds monovalent Cu in oxides too weakly against divalent Cu and the metal, by about 0.1 eV for each Cu atom in our test against measurement. So it makes Cu₂O unstable against CuO and Cu, though the real one is stable.", "r²SCAN puts Cu's and Ag's filled d levels too high, so such a compound's gap is typically 0.8 to 1.5 eV too narrow, and can close."], "caution": "Some of these results are doubtful; see the notes after them.", "structure": {"origin_choice": 2, "cell": {"a": 5.458, "c": 9.796}, "sites": [["Sr", "4a", 0, 0.75, 0.125], ["Cu", "8d", 0, 0, 0.5], ["O", "8e", 0, 0.25, 0.1251]], "relaxed_in": "r²SCAN", "starting_structure": "a calculated one from the Materials Project"}, "values": {"gap_slope_with_pressure_meV_per_GPa": null, "gap_slope_with_log_volume_eV": null, "least_direct_gap_slope_with_log_volume_eV": null, "hydrostatic_bulk_modulus_GPa": 75.6}, "ground_state": {"method": "r²SCAN", "program": "dft", "energy_above_hull_meV_per_atom": 29, "band_gap_eV": 2.12, "magnetic_order": "none"}, "notes_on_the_results": {"notes": ["With 2% less and more volume (steps of 0.02 in ln V), and the shape and atoms relaxed, the pressure changes by +1.58 and −1.44 GPa, which is a bulk modulus of 75.6 GPa. Each 1% of volume changes a by 0.50% and c by 0.00%.", "The r²SCAN gap changes by −78 meV when squeezed and by +64 meV when stretched. Those make no single slope. The squeezed side alone gives a dE/d ln V of 3.90 eV and the stretched side 3.18, and neither counts as a result.", "The least direct gap changes by −78 meV when squeezed and by +64 meV when stretched. Those make no single slope. The squeezed side alone gives a dE/d ln V of 3.90 eV and the stretched side 3.18, and neither counts as a result."]}, "run_times": {"this_property": ["r²SCAN relaxation in a fixed cell, 5 runs (10 atoms, 245 k-points): from 6 s (1 step) to 28 s (3 steps) on 4 vCPUs, summing to 95 s.", "r²SCAN single point with band energies, 3 runs (10 atoms, 75 k-points, bands at 40 k-points): 4 to 8 s each on 4 vCPUs (AMD EPYC), summing to 19 s.", "Together these used 7.6 vCPU-minutes."]}}